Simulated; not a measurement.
{"series": "On YF₃(010), one Y atom takes one Cl after another", "what_changes": "their number", "about": "These values are gathered from the members' own records, and the series may have further members that aren't given here. A pair of members is compared in the methods that have both. The methods disagree on it if two put it in opposite orders, each by more than any stated margin, and it's otherwise too close to tell if one is within that margin. Signs are counted likewise. A percentage is null where the mean size is within the margin. Agreement between methods doesn't show that they're right.", "quantities": [{"quantity": "the energy to take up the last ligand from its acid, in eV", "methods_and_checks": ["A model of a step in thermal atomic layer etching. Materials and reagents are varied systematically, so this pair needn't be a known or workable etch. Each value is the energy of its equation's right side less the left, so a large positive one is a very unfavourable step. What isn't in square brackets is a gas. Each gas is the one written molecule, though some would condense or form dimers, as those of Al and Ga do strongly. Plane-wave PAW DFT, with no zero-point terms. Learned potentials proposed the structures, r²SCAN+rVV10 converged them, and any other method is a single point on those. RPBE has no dispersion term, so can put a state that dispersion binds, as it does a large adsorbed molecule, far too high. This sort missed our check against the temperatures at which chlorosilanes and TiCl₄ begin to etch fluoride powders, which tests only an order. Over 17 cases, the energy of an atom's whole removal from one flat face in r²SCAN+rVV10 put 28 of 38 like pairs (74%) in the measured order, where the mark was 75% and chance gives 50%. Those cases rest on seven slabs, and no other ligand or sort of surface was tested. With two or more ligands on the atom, one search alone can miss a far lower form. "], "members": [{"member": "1", "note": "[surface] + HCl → [Y with 1 Cl] + HF.", "r²SCAN+rVV10": 0.12, "HSE06-D3(BJ)": 0.0, "rev-vdW-DF2": 0.16, "RPBE": 0.3, "ωB97M-V": 0.08}, {"member": "2", "note": "[Y with 1 Cl] + HCl → [Y with 2 Cl] + HF. With 2 Cl, a ligand is mainly bonded to a neighbouring Y atom.", "r²SCAN+rVV10": 0.11, "HSE06-D3(BJ)": 0.0, "rev-vdW-DF2": 0.16, "RPBE": 0.33, "ωB97M-V": 0.07}, {"member": "3", "note": "[Y with 2 Cl] + HCl → [Y with 3 Cl] + HF. With 2 Cl, a ligand is mainly bonded to a neighbouring Y atom. With 3 Cl, a ligand is mainly bonded to a neighbouring Y atom.", "r²SCAN+rVV10": 0.15, "HSE06-D3(BJ)": 0.03, "rev-vdW-DF2": 0.19, "RPBE": 0.37, "ωB97M-V": 0.1}], "agreement": {"margin": 0.03, "all methods but RPBE": {"on_each_member's_sign": {"agree": 0, "disagree": 0, "too_close_to_tell": 3}, "on_each_pair's_order": {"agree": 0, "disagree": 0, "too_close_to_tell": 3}}, "all methods": {"on_each_member's_sign": {"agree": 0, "disagree": 0, "too_close_to_tell": 3}, "on_each_pair's_order": {"agree": 0, "disagree": 0, "too_close_to_tell": 3}}, "HSE06-D3(BJ) against r²SCAN+rVV10": {"on_each_member's_sign": {"agree": 0, "disagree": 0, "too_close_to_tell": 3}, "on_each_pair's_order": {"agree": 0, "disagree": 0, "too_close_to_tell": 3}, "mean_difference": -0.117, "mean_absolute_difference_as_percent_of_the_mean_size": 92.1, "mean_absolute_difference_in_changes_between_members_as_percent_of_their_mean_size": null}, "rev-vdW-DF2 against r²SCAN+rVV10": {"on_each_member's_sign": {"agree": 3, "disagree": 0}, "on_each_pair's_order": {"agree": 0, "disagree": 0, "too_close_to_tell": 3}, "mean_difference": 0.0433, "mean_absolute_difference_as_percent_of_the_mean_size": 34.2, "mean_absolute_difference_in_changes_between_members_as_percent_of_their_mean_size": null}, "ωB97M-V against r²SCAN+rVV10": {"on_each_member's_sign": {"agree": 3, "disagree": 0}, "on_each_pair's_order": {"agree": 0, "disagree": 0, "too_close_to_tell": 3}, "mean_difference": -0.0433, "mean_absolute_difference_as_percent_of_the_mean_size": 34.2, "mean_absolute_difference_in_changes_between_members_as_percent_of_their_mean_size": null}, "RPBE against r²SCAN+rVV10": {"on_each_member's_sign": {"agree": 3, "disagree": 0}, "on_each_pair's_order": {"agree": 1, "disagree": 0, "too_close_to_tell": 2}, "mean_difference": 0.207, "mean_absolute_difference_as_percent_of_the_mean_size": 163.2, "mean_absolute_difference_in_changes_between_members_as_percent_of_their_mean_size": null}}}, {"quantity": "the energy for the atom to leave with its ligands, in eV", "methods_and_checks": ["A model of a step in thermal atomic layer etching. Materials and reagents are varied systematically, so this pair needn't be a known or workable etch. Each value is the energy of its equation's right side less the left, so a large positive one is a very unfavourable step. What isn't in square brackets is a gas. Each gas is the one written molecule, though some would condense or form dimers, as those of Al and Ga do strongly. Plane-wave PAW DFT, with no zero-point terms. Learned potentials proposed the structures, r²SCAN+rVV10 converged them, and any other method is a single point on those. RPBE has no dispersion term, so can put a state that dispersion binds, as it does a large adsorbed molecule, far too high. This sort missed our check against the temperatures at which chlorosilanes and TiCl₄ begin to etch fluoride powders, which tests only an order. Over 17 cases, the energy of an atom's whole removal from one flat face in r²SCAN+rVV10 put 28 of 38 like pairs (74%) in the measured order, where the mark was 75% and chance gives 50%. Those cases rest on seven slabs, and no other ligand or sort of surface was tested. With two or more ligands on the atom, one search alone can miss a far lower form. "], "members": [{"member": "1", "note": "[Y with 1 Cl] → [vacancy] + YF₂Cl.", "r²SCAN+rVV10": 6.45, "HSE06-D3(BJ)": 5.91, "rev-vdW-DF2": 5.51, "RPBE": 3.26, "ωB97M-V": 6.57}, {"member": "2", "note": "[Y with 2 Cl] → [vacancy] + YFCl₂. With 2 Cl, a ligand is mainly bonded to a neighbouring Y atom.", "r²SCAN+rVV10": 6.38, "HSE06-D3(BJ)": 5.9, "rev-vdW-DF2": 5.45, "RPBE": 3.02, "ωB97M-V": 6.54}, {"member": "3", "note": "[Y with 3 Cl] → [vacancy] + YCl₃. With 3 Cl, a ligand is mainly bonded to a neighbouring Y atom.", "r²SCAN+rVV10": 6.31, "HSE06-D3(BJ)": 5.89, "rev-vdW-DF2": 5.39, "RPBE": 2.78, "ωB97M-V": 6.52}], "agreement": {"margin": 0.03, "all methods but RPBE": {"on_each_member's_sign": {"agree": 3, "disagree": 0}, "on_each_pair's_order": {"agree": 0, "disagree": 0, "too_close_to_tell": 3}}, "all methods": {"on_each_member's_sign": {"agree": 3, "disagree": 0}, "on_each_pair's_order": {"agree": 0, "disagree": 0, "too_close_to_tell": 3}}, "HSE06-D3(BJ) against r²SCAN+rVV10": {"on_each_member's_sign": {"agree": 3, "disagree": 0}, "on_each_pair's_order": {"agree": 0, "disagree": 0, "too_close_to_tell": 3}, "mean_difference": -0.48, "mean_absolute_difference_as_percent_of_the_mean_size": 7.5, "mean_absolute_difference_in_changes_between_members_as_percent_of_their_mean_size": 85.7}, "rev-vdW-DF2 against r²SCAN+rVV10": {"on_each_member's_sign": {"agree": 3, "disagree": 0}, "on_each_pair's_order": {"agree": 3, "disagree": 0}, "mean_difference": -0.93, "mean_absolute_difference_as_percent_of_the_mean_size": 14.6, "mean_absolute_difference_in_changes_between_members_as_percent_of_their_mean_size": 14.3}, "ωB97M-V against r²SCAN+rVV10": {"on_each_member's_sign": {"agree": 3, "disagree": 0}, "on_each_pair's_order": {"agree": 1, "disagree": 0, "too_close_to_tell": 2}, "mean_difference": 0.163, "mean_absolute_difference_as_percent_of_the_mean_size": 2.6, "mean_absolute_difference_in_changes_between_members_as_percent_of_their_mean_size": 64.3}, "RPBE against r²SCAN+rVV10": {"on_each_member's_sign": {"agree": 3, "disagree": 0}, "on_each_pair's_order": {"agree": 3, "disagree": 0}, "mean_difference": -3.36, "mean_absolute_difference_as_percent_of_the_mean_size": 52.7, "mean_absolute_difference_in_changes_between_members_as_percent_of_their_mean_size": 242.9}}}, {"quantity": "the energy of the whole removal from this site, in eV", "methods_and_checks": ["A model of a step in thermal atomic layer etching. Materials and reagents are varied systematically, so this pair needn't be a known or workable etch. Each value is the energy of its equation's right side less the left, so a large positive one is a very unfavourable step. What isn't in square brackets is a gas. Each gas is the one written molecule, though some would condense or form dimers, as those of Al and Ga do strongly. Plane-wave PAW DFT, with no zero-point terms. Learned potentials proposed the structures, r²SCAN+rVV10 converged them, and any other method is a single point on those. RPBE has no dispersion term, so can put a state that dispersion binds, as it does a large adsorbed molecule, far too high. This sort missed our check against the temperatures at which chlorosilanes and TiCl₄ begin to etch fluoride powders, which tests only an order. Over 17 cases, the energy of an atom's whole removal from one flat face in r²SCAN+rVV10 put 28 of 38 like pairs (74%) in the measured order, where the mark was 75% and chance gives 50%. Those cases rest on seven slabs, and no other ligand or sort of surface was tested. With two or more ligands on the atom, one search alone can miss a far lower form. "], "members": [{"member": "1", "note": "[surface] + HCl → [vacancy] + YF₂Cl + HF.", "r²SCAN+rVV10": 6.56, "HSE06-D3(BJ)": 5.91, "rev-vdW-DF2": 5.67, "RPBE": 3.56, "ωB97M-V": 6.65}, {"member": "2", "note": "[surface] + 2 HCl → [vacancy] + YFCl₂ + 2 HF.", "r²SCAN+rVV10": 6.61, "HSE06-D3(BJ)": 5.9, "rev-vdW-DF2": 5.77, "RPBE": 3.65, "ωB97M-V": 6.69}, {"member": "3", "note": "[surface] + 3 HCl → [vacancy] + YCl₃ + 3 HF.", "r²SCAN+rVV10": 6.68, "HSE06-D3(BJ)": 5.91, "rev-vdW-DF2": 5.9, "RPBE": 3.78, "ωB97M-V": 6.77}], "agreement": {"margin": 0.03, "all methods but RPBE": {"on_each_member's_sign": {"agree": 3, "disagree": 0}, "on_each_pair's_order": {"agree": 0, "disagree": 0, "too_close_to_tell": 3}}, "all methods": {"on_each_member's_sign": {"agree": 3, "disagree": 0}, "on_each_pair's_order": {"agree": 0, "disagree": 0, "too_close_to_tell": 3}}, "HSE06-D3(BJ) against r²SCAN+rVV10": {"on_each_member's_sign": {"agree": 3, "disagree": 0}, "on_each_pair's_order": {"agree": 0, "disagree": 0, "too_close_to_tell": 3}, "mean_difference": -0.71, "mean_absolute_difference_as_percent_of_the_mean_size": 10.7, "mean_absolute_difference_in_changes_between_members_as_percent_of_their_mean_size": 100.0}, "rev-vdW-DF2 against r²SCAN+rVV10": {"on_each_member's_sign": {"agree": 3, "disagree": 0}, "on_each_pair's_order": {"agree": 3, "disagree": 0}, "mean_difference": -0.837, "mean_absolute_difference_as_percent_of_the_mean_size": 12.6, "mean_absolute_difference_in_changes_between_members_as_percent_of_their_mean_size": 91.7}, "ωB97M-V against r²SCAN+rVV10": {"on_each_member's_sign": {"agree": 3, "disagree": 0}, "on_each_pair's_order": {"agree": 3, "disagree": 0}, "mean_difference": 0.0867, "mean_absolute_difference_as_percent_of_the_mean_size": 1.3, "mean_absolute_difference_in_changes_between_members_as_percent_of_their_mean_size": 8.3}, "RPBE against r²SCAN+rVV10": {"on_each_member's_sign": {"agree": 3, "disagree": 0}, "on_each_pair's_order": {"agree": 3, "disagree": 0}, "mean_difference": -2.95, "mean_absolute_difference_as_percent_of_the_mean_size": 44.6, "mean_absolute_difference_in_changes_between_members_as_percent_of_their_mean_size": 83.3}}}, {"quantity": "the energy of the whole removal from the bulk crystal, in eV", "methods_and_checks": ["A model of a step in thermal atomic layer etching. Materials and reagents are varied systematically, so this pair needn't be a known or workable etch. Each value is the energy of its equation's right side less the left, so a large positive one is a very unfavourable step. What isn't in square brackets is a gas. Each gas is the one written molecule, though some would condense or form dimers, as those of Al and Ga do strongly. Plane-wave PAW DFT, with no zero-point terms. Learned potentials proposed the structures, r²SCAN+rVV10 converged them, and any other method is a single point on those. RPBE has no dispersion term, so can put a state that dispersion binds, as it does a large adsorbed molecule, far too high. This sort missed our check against the temperatures at which chlorosilanes and TiCl₄ begin to etch fluoride powders, which tests only an order. Over 17 cases, the energy of an atom's whole removal from one flat face in r²SCAN+rVV10 put 28 of 38 like pairs (74%) in the measured order, where the mark was 75% and chance gives 50%. Those cases rest on seven slabs, and no other ligand or sort of surface was tested. With two or more ligands on the atom, one search alone can miss a far lower form. "], "members": [{"member": "1", "note": "[Y's share of the crystal] + HCl → YF₂Cl + HF.", "r²SCAN+rVV10": 4.81, "HSE06-D3(BJ)": 4.44, "rev-vdW-DF2": 4.19, "RPBE": 2.67, "ωB97M-V": 4.81}, {"member": "2", "note": "[Y's share of the crystal] + 2 HCl → YFCl₂ + 2 HF.", "r²SCAN+rVV10": 4.86, "HSE06-D3(BJ)": 4.43, "rev-vdW-DF2": 4.29, "RPBE": 2.76, "ωB97M-V": 4.85}, {"member": "3", "note": "[Y's share of the crystal] + 3 HCl → YCl₃ + 3 HF.", "r²SCAN+rVV10": 4.93, "HSE06-D3(BJ)": 4.44, "rev-vdW-DF2": 4.42, "RPBE": 2.89, "ωB97M-V": 4.93}], "agreement": {"margin": 0.03, "all methods but RPBE": {"on_each_member's_sign": {"agree": 3, "disagree": 0}, "on_each_pair's_order": {"agree": 0, "disagree": 0, "too_close_to_tell": 3}}, "all methods": {"on_each_member's_sign": {"agree": 3, "disagree": 0}, "on_each_pair's_order": {"agree": 0, "disagree": 0, "too_close_to_tell": 3}}, "HSE06-D3(BJ) against r²SCAN+rVV10": {"on_each_member's_sign": {"agree": 3, "disagree": 0}, "on_each_pair's_order": {"agree": 0, "disagree": 0, "too_close_to_tell": 3}, "mean_difference": -0.43, "mean_absolute_difference_as_percent_of_the_mean_size": 8.8, "mean_absolute_difference_in_changes_between_members_as_percent_of_their_mean_size": 100.0}, "rev-vdW-DF2 against r²SCAN+rVV10": {"on_each_member's_sign": {"agree": 3, "disagree": 0}, "on_each_pair's_order": {"agree": 3, "disagree": 0}, "mean_difference": -0.567, "mean_absolute_difference_as_percent_of_the_mean_size": 11.6, "mean_absolute_difference_in_changes_between_members_as_percent_of_their_mean_size": 91.7}, "ωB97M-V against r²SCAN+rVV10": {"on_each_member's_sign": {"agree": 3, "disagree": 0}, "on_each_pair's_order": {"agree": 3, "disagree": 0}, "mean_difference": -0.00333, "mean_absolute_difference_as_percent_of_the_mean_size": 0.1, "mean_absolute_difference_in_changes_between_members_as_percent_of_their_mean_size": 8.3}, "RPBE against r²SCAN+rVV10": {"on_each_member's_sign": {"agree": 3, "disagree": 0}, "on_each_pair's_order": {"agree": 3, "disagree": 0}, "mean_difference": -2.09, "mean_absolute_difference_as_percent_of_the_mean_size": 43.0, "mean_absolute_difference_in_changes_between_members_as_percent_of_their_mean_size": 83.3}}}, {"quantity": "the energy to take up the last ligand from another reagent, in eV", "methods_and_checks": ["A model of a step in thermal atomic layer etching. Materials and reagents are varied systematically, so this pair needn't be a known or workable etch. Each value is the energy of its equation's right side less the left, so a large positive one is a very unfavourable step. What isn't in square brackets is a gas. Each gas is the one written molecule, though some would condense or form dimers, as those of Al and Ga do strongly. Plane-wave PAW DFT, with no zero-point terms. Learned potentials proposed the structures, r²SCAN+rVV10 converged them, and any other method is a single point on those. RPBE has no dispersion term, so can put a state that dispersion binds, as it does a large adsorbed molecule, far too high. This sort missed our check against the temperatures at which chlorosilanes and TiCl₄ begin to etch fluoride powders, which tests only an order. Over 17 cases, the energy of an atom's whole removal from one flat face in r²SCAN+rVV10 put 28 of 38 like pairs (74%) in the measured order, where the mark was 75% and chance gives 50%. Those cases rest on seven slabs, and no other ligand or sort of surface was tested. With two or more ligands on the atom, one search alone can miss a far lower form. "], "members": [{"member": "1", "note": "[surface] + SiCl₄ → [Y with 1 Cl] + SiFCl₃.", "r²SCAN+rVV10": -0.43, "HSE06-D3(BJ)": -0.43, "rev-vdW-DF2": -0.32, "RPBE": -0.16, "ωB97M-V": -0.44}, {"member": "2", "note": "[Y with 1 Cl] + SiCl₄ → [Y with 2 Cl] + SiFCl₃. With 2 Cl, a ligand is mainly bonded to a neighbouring Y atom.", "r²SCAN+rVV10": -0.43, "HSE06-D3(BJ)": -0.43, "rev-vdW-DF2": -0.32, "RPBE": -0.13, "ωB97M-V": -0.45}, {"member": "3", "note": "[Y with 2 Cl] + SiCl₄ → [Y with 3 Cl] + SiFCl₃. With 2 Cl, a ligand is mainly bonded to a neighbouring Y atom. With 3 Cl, a ligand is mainly bonded to a neighbouring Y atom.", "r²SCAN+rVV10": -0.4, "HSE06-D3(BJ)": -0.41, "rev-vdW-DF2": -0.29, "RPBE": -0.09, "ωB97M-V": -0.42}], "agreement": {"margin": 0.03, "all methods but RPBE": {"on_each_member's_sign": {"agree": 3, "disagree": 0}, "on_each_pair's_order": {"agree": 0, "disagree": 0, "too_close_to_tell": 3}}, "all methods": {"on_each_member's_sign": {"agree": 3, "disagree": 0}, "on_each_pair's_order": {"agree": 0, "disagree": 0, "too_close_to_tell": 3}}, "HSE06-D3(BJ) against r²SCAN+rVV10": {"on_each_member's_sign": {"agree": 3, "disagree": 0}, "on_each_pair's_order": {"agree": 0, "disagree": 0, "too_close_to_tell": 3}, "mean_difference": -0.00333, "mean_absolute_difference_as_percent_of_the_mean_size": 0.8, "mean_absolute_difference_in_changes_between_members_as_percent_of_their_mean_size": null}, "rev-vdW-DF2 against r²SCAN+rVV10": {"on_each_member's_sign": {"agree": 3, "disagree": 0}, "on_each_pair's_order": {"agree": 0, "disagree": 0, "too_close_to_tell": 3}, "mean_difference": 0.11, "mean_absolute_difference_as_percent_of_the_mean_size": 26.2, "mean_absolute_difference_in_changes_between_members_as_percent_of_their_mean_size": null}, "ωB97M-V against r²SCAN+rVV10": {"on_each_member's_sign": {"agree": 3, "disagree": 0}, "on_each_pair's_order": {"agree": 0, "disagree": 0, "too_close_to_tell": 3}, "mean_difference": -0.0167, "mean_absolute_difference_as_percent_of_the_mean_size": 4.0, "mean_absolute_difference_in_changes_between_members_as_percent_of_their_mean_size": null}, "RPBE against r²SCAN+rVV10": {"on_each_member's_sign": {"agree": 3, "disagree": 0}, "on_each_pair's_order": {"agree": 0, "disagree": 0, "too_close_to_tell": 3}, "mean_difference": 0.293, "mean_absolute_difference_as_percent_of_the_mean_size": 69.8, "mean_absolute_difference_in_changes_between_members_as_percent_of_their_mean_size": null}}}, {"quantity": "the energy of the whole removal from this site by that reagent, in eV", "methods_and_checks": ["A model of a step in thermal atomic layer etching. Materials and reagents are varied systematically, so this pair needn't be a known or workable etch. Each value is the energy of its equation's right side less the left, so a large positive one is a very unfavourable step. What isn't in square brackets is a gas. Each gas is the one written molecule, though some would condense or form dimers, as those of Al and Ga do strongly. Plane-wave PAW DFT, with no zero-point terms. Learned potentials proposed the structures, r²SCAN+rVV10 converged them, and any other method is a single point on those. RPBE has no dispersion term, so can put a state that dispersion binds, as it does a large adsorbed molecule, far too high. This sort missed our check against the temperatures at which chlorosilanes and TiCl₄ begin to etch fluoride powders, which tests only an order. Over 17 cases, the energy of an atom's whole removal from one flat face in r²SCAN+rVV10 put 28 of 38 like pairs (74%) in the measured order, where the mark was 75% and chance gives 50%. Those cases rest on seven slabs, and no other ligand or sort of surface was tested. With two or more ligands on the atom, one search alone can miss a far lower form. "], "members": [{"member": "1", "note": "[surface] + SiCl₄ → [vacancy] + YF₂Cl + SiFCl₃.", "r²SCAN+rVV10": 6.02, "HSE06-D3(BJ)": 5.48, "rev-vdW-DF2": 5.19, "RPBE": 3.1, "ωB97M-V": 6.13}, {"member": "2", "note": "[surface] + 2 SiCl₄ → [vacancy] + YFCl₂ + 2 SiFCl₃.", "r²SCAN+rVV10": 5.52, "HSE06-D3(BJ)": 5.03, "rev-vdW-DF2": 4.81, "RPBE": 2.73, "ωB97M-V": 5.65}, {"member": "3", "note": "[surface] + 3 SiCl₄ → [vacancy] + YCl₃ + 3 SiFCl₃.", "r²SCAN+rVV10": 5.05, "HSE06-D3(BJ)": 4.61, "rev-vdW-DF2": 4.46, "RPBE": 2.4, "ωB97M-V": 5.21}], "agreement": {"margin": 0.03, "all methods but RPBE": {"on_each_member's_sign": {"agree": 3, "disagree": 0}, "on_each_pair's_order": {"agree": 3, "disagree": 0}}, "all methods": {"on_each_member's_sign": {"agree": 3, "disagree": 0}, "on_each_pair's_order": {"agree": 3, "disagree": 0}}, "HSE06-D3(BJ) against r²SCAN+rVV10": {"on_each_member's_sign": {"agree": 3, "disagree": 0}, "on_each_pair's_order": {"agree": 3, "disagree": 0}, "mean_difference": -0.49, "mean_absolute_difference_as_percent_of_the_mean_size": 8.9, "mean_absolute_difference_in_changes_between_members_as_percent_of_their_mean_size": 10.3}, "rev-vdW-DF2 against r²SCAN+rVV10": {"on_each_member's_sign": {"agree": 3, "disagree": 0}, "on_each_pair's_order": {"agree": 3, "disagree": 0}, "mean_difference": -0.71, "mean_absolute_difference_as_percent_of_the_mean_size": 12.8, "mean_absolute_difference_in_changes_between_members_as_percent_of_their_mean_size": 24.7}, "ωB97M-V against r²SCAN+rVV10": {"on_each_member's_sign": {"agree": 3, "disagree": 0}, "on_each_pair's_order": {"agree": 3, "disagree": 0}, "mean_difference": 0.133, "mean_absolute_difference_as_percent_of_the_mean_size": 2.4, "mean_absolute_difference_in_changes_between_members_as_percent_of_their_mean_size": 5.2}, "RPBE against r²SCAN+rVV10": {"on_each_member's_sign": {"agree": 3, "disagree": 0}, "on_each_pair's_order": {"agree": 3, "disagree": 0}, "mean_difference": -2.79, "mean_absolute_difference_as_percent_of_the_mean_size": 50.4, "mean_absolute_difference_in_changes_between_members_as_percent_of_their_mean_size": 27.8}}}]}